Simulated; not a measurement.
{"formula": "Ba2Mg12Ga7", "space_group": "P-3", "property": "Bader charges", "method": {"name": "r²SCAN, with Bader's analysis of the density", "program": "our DFT code", "known_error": "In our tests on over 100 crystals, our DFT code's and VASP's mean charges of an element differed by 0.01 e in the median, and by about 0.3 e at most, in perchlorates, where our DFT code's match a calculation with all the electrons."}, "notes": ["Sites are numbered by element in the order of the structure's list, and are given only where an element's atoms differ by 0.05 e or more.", "A Bader charge is not an oxidation state: in a salt it's usually smaller, and in an alloy it also counts how the atoms share the space.", "Our own script averages the atoms' charges, and gives any maximum of the density on a bond between two like atoms of a non-metal or metalloid to those atoms.", "Electrons between the atoms, as in an electride, count as an atom's unless the density has a maximum there."], "structure": {"cell": {"a": 11.244, "c": 4.473}, "sites": [["Ba", "2d", "1/3", "2/3", 0.2461], ["Mg", "6g", 0.0491, 0.4291, 0.7491], ["Mg", "6g", 0.1174, 0.2624, 0.2504], ["Ga", "1a", 0, 0, 0], ["Ga", "6g", 0.1151, 0.7083, 0.7479]], "relaxed_in": "r²SCAN", "starting_structure": "a calculated one from the Alexandria database"}, "values": {"mean_charges_e": {"Ba": 1.15, "Mg": 1.39, "Ga": -2.72}, "charges_of_unlike_sites_e": {"Ga1": -1.98, "Ga2": -2.84}, "mean_basin_volumes_Å3": {"Ba": 28.9, "Mg": 8.8, "Ga": 46.6}}, "ground_state": {"method": "r²SCAN", "program": "our DFT code", "energy_above_hull_meV_per_atom": 21, "magnetic_order": "none"}, "run_times": {"this_property": ["Our DFT code, r²SCAN single point with Bader charges (21 atoms, 192 k-points): 22 s on 16 vCPUs (AMD EPYC)."]}}